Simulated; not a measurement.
{"fragment": "CH3", "formula": "CH3", "covered_by": "acac*, 4 in the cell, or 2.5 a nm²", "abbreviations": {"acac": "acetylacetonate, C5H7O2"}, "face": "Ru(0001)", "about": "Part of a network of reactions for the thermal atomic layer deposition of Ru on itself. The slab was cut from the crystal at rev-vdW-DF2's lattice (a = 2.711, c = 4.276 Å), and is 6.4 Å thick, with its lowest 50% of atoms held. In rev-vdW-DF2's tests of this slab with Cl, CO and an adatom, a finer k-mesh than the energies' moved an energy of adsorption by up to 0.01 eV (0.5%), a wider cell (where the site was the same) by 0.01 eV (0.6%), and more held layers by 0.07 eV (3.3%), where the percentages are of those energies' mean size.", "method": "Plane-wave PAW DFT in our DFT code. rev-vdW-DF2 made the structures and vibrations, from starts that learned potentials proposed, and r²SCAN+rVV10, optB88-vdW and RPBE are single points on those structures. optB88-vdW is close kin to rev-vdW-DF2, so their agreement shows little. RPBE has no dispersion, so it binds large fragments too weakly, to the slab and to each other. A star marks what is adsorbed. Energies are electronic, with no zero-point energy unless they say so. PET-MAD ran with D3 dispersion. The slab is Ru100, with its lowest 50 atoms held, in a cell of 1.59 nm² by 25 Å, with a dipole correction. Its k-mesh is 2×2 shifted for structures and 3×3 shifted for energies, which are extrapolated from a Gaussian smearing of 0.2 eV. Each energy had a search for lower electronic states. rev-vdW-DF2's also tested for a magnet, and the other methods have spin only where it found one. In a bond or a structure the slab's atoms are marked (s) and the layer's (l), and z is from the slab's highest atom under the layer alone. Atoms count as bonded within 1.22 times the sum of their covalent radii plus 0.1 Å, and hollows of different stacking aren't told apart. Wavenumbers are with the slab held still, so by the reduced mass the stretch of a bond to one of its atoms is too low, by up to about half where that atom is much the lighter. The layer is held still too, so the stretch of a heavy atom's bond to one of its light atoms can be several times too low. The layer's copies are spectators, and whatever the equation names is added to them. Every structure has that same count, which stay whole on the slab but are arranged anew, and its energy is taken against the layer alone, as its own search arranged it, which needn't be the lowest way. What is added can squeeze the spectators into the rest of a small cell, which can cost more than on a wide face at this coverage. Only a metal atom that is added, bare or in a complex, may bond to spectators, and not if one of its ligands is their like. Any other bond to one counts as another species, and so as another step. Whether such a layer would form, or last at a process's temperature, isn't tested here.", "the_layer_alone_in_rev-vdW-DF2": {"copies_by_their_bonds": {"C to 1 Ru (×2); O to 1 Ru (×2)": 2, "C to 1 Ru (×3); O to 1 Ru; O to 2 Ru": 1, "C to 1 Ru; H to 1 Ru (×2); O to 1 Ru (×2)": 1}}, "known_errors": ["Against 9 binding energies of H, O and small molecules on Ru, Rh and Ir, derived from measurements, the mean absolute error was 0.33 eV (29% of the mean size) in rev-vdW-DF2, 0.49 (43%) in r²SCAN+rVV10, 0.33 (29%) in optB88-vdW and 0.29 (25%) in RPBE. In rev-vdW-DF2, all of them were too strong. RPBE's error is mostly that of NH₃ and two alkanes, which it binds too weakly or not at all. In rev-vdW-DF2, 7 differences between them of over 0.2 eV (0.61 on average) were 25% off, and 100% had the right sign. So rev-vdW-DF2 missed our pass mark (0.2 eV and 25%, with differences under 50% off and 85% right in sign). Trends between faces are barely tested. No measured case had a halogen, a precursor or a large ligand, or was on Mo or a compound.", "That check is of clean faces. Among spectators only two values were checked, water's binding among O on Ru and CO's barrier to burning among O on Rh (with 0.44 of a layer, against the measured 0.5), and the mean absolute error was 0.18 eV (20% of the mean size) in rev-vdW-DF2, 0.33 (37%) in r²SCAN+rVV10, 0.18 (21%) in optB88-vdW and 0.27 (30%) in RPBE. These are too few for a pass.", "A lower arrangement may exist. A fragment that is no step's reactant has seldom had such a start.", "Of 161 random states and tops on covered faces, a search twice as long from another seed found one lower by over 0.1 eV for 29 (18%), by 1.12 eV at most, and only a higher one for 25. It found one for 1 of the 2 that had none.", "In 14 random cases with no spin in the narrower cells, VASP's r²SCAN+rVV10 gave the saddles' heights over their two ends within 0.008 eV of this program's on average (1.0% of their mean size), and 0.04 eV at worst."], "search": "The learned potential PET-MAD relaxed 73 starts, and then 32 changes to the lowest. Some were set aside, as a spectator broke up (25 starts); it bonded to a spectator (5 starts). Another learned potential relaxed the lowest again. DFT relaxed 4 of the proposed structures.", "reaction": "CH3(g) → CH3*", "its_energy_eV": {"covered": {"rev-vdW-DF2": -2.45, "r²SCAN+rVV10": -2.45, "optB88-vdW": -2.3, "RPBE": -1.22, "range": "1.23 eV, 58% of their mean size (0.15 eV without RPBE)", "signs": "agree"}, "clean": {"rev-vdW-DF2": -2.48, "r²SCAN+rVV10": -2.46, "optB88-vdW": -2.33, "RPBE": -1.78}}, "rise_from_the_clean_face_eV": {"rev-vdW-DF2": 0.03, "r²SCAN+rVV10": 0.02, "optB88-vdW": 0.03, "RPBE": 0.57, "range": "0.55 eV, 338% of their mean size (0.01 eV without RPBE)", "signs": "too near zero to tell"}, "in_rev-vdW-DF2": {"bonded": "C to 3 Ru", "bonded_on_the_clean_face": "C to 3 Ru", "bonds_to_the_slab_Å": {"C1–Ru(s)": [2.27, 2.33, 2.34]}, "own_bonds_Å": {"C1–H2": 1.12, "C1–H3": 1.12, "C1–H4": 1.13}, "bader_charge_e": -0.29, "bader_charges_e": {"C1": -0.38, "H2": 0.02, "H3": 0.02, "H4": 0.05}, "work_function_eV": {"the_layer_alone": 3.63, "with_it": 3.63}, "wavenumbers_cm-1": "218 248 372 441 465 498 1151 1285 1309 2718 2801 2842", "to_the_nearest_spectators_Å": ["H3–H(l) 2.18", "H4–O(l) 2.72", "H4–H(l) 2.97"], "structure_Å": "C1 0.00 0.00 1.58; H2 -0.85 0.56 2.03; H3 0.04 -1.01 2.05; H4 0.93 0.52 1.94; Ru(s) -0.09 -1.56 -0.15; Ru(s) -1.40 0.71 -0.16; Ru(s) 1.26 0.71 -0.17; H(l) -2.04 -1.33 2.65; O(l) 1.33 3.18 1.59; H(l) 3.89 0.69 2.18"}, "notes": ["Some of the clean face's values are from a cell of another width."], "run_times": ["a search for a fragment's layers with the learned potential PET-MAD (226 atoms): 8,138 s on 16 vCPUs (AMD EPYC).", "anneals by molecular dynamics, and relaxations with a learned potential, and not DFT (156 atoms): 108 s on one shared H100.", "relaxations with a learned potential, and not DFT, 2 runs (156 to 160 atoms): 3 s each on one shared H100.", "rev-vdW-DF2 relaxation of a slab in our DFT code, 8 runs (156 to 160 atoms): 301 to 1,219 s each on 16 vCPUs (AMD EPYC, Intel Xeon).", "a run of our DFT code that needed more memory (156 atoms): 382 s on 16 vCPUs (AMD EPYC).", "rev-vdW-DF2 single point on a slab in our DFT code, with a search for lower electronic states (156 atoms): 546 s on 32 vCPUs (AMD EPYC).", "a search for a fragment's poses with the learned potential PET-MAD (104 atoms): 128 s on 16 vCPUs (AMD EPYC).", "a search for a fragment's poses among spectators with the learned potential PET-MAD (160 atoms): 1,580 s on 16 vCPUs (Intel Xeon).", "rev-vdW-DF2 single point on a slab in our DFT code, with a search for lower electronic states, 3 runs (156 to 160 atoms): 96 to 1,206 s each on 16 vCPUs (AMD EPYC, Intel Xeon).", "r²SCAN+rVV10 single point on a slab in our DFT code, with a search for lower electronic states, 2 runs (156 to 160 atoms): 575 to 1,507 s each on 16 vCPUs (AMD EPYC, Intel Xeon).", "optB88-vdW single point on a slab in our DFT code, with a search for lower electronic states, 2 runs (156 to 160 atoms): 153 to 174 s each on 16 vCPUs (AMD EPYC).", "RPBE single point on a slab in our DFT code, with a search for lower electronic states, 2 runs (156 to 160 atoms): 89 to 143 s each on 16 vCPUs (AMD EPYC).", "rev-vdW-DF2 force constants of an adsorbate by finite differences in our DFT code (160 atoms): 1,329 s on 16 vCPUs (AMD EPYC)."]}